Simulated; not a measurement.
{"formula": "MgSiO3", "space_group": "C2/c", "property": "relaxed structure and formation energy", "method": {"name": "r²SCAN", "program": "dft", "known_error": "On oxides and halides in our tests, it missed measured formation enthalpies by 0.07 eV per atom and volumes by 1% on average. Its competing phases and elements may have used any of our builds. Put on one zero, their energies agreed within 0.13 meV per atom in nine of ten, but about one magnetic run in fifty ended in another state."}, "notes": ["A learned potential took the relaxation's first steps, and DFT finished it. No distortion of lower symmetry was looked for, except any that an order of spins or orbitals brings, so the crystal may be unstable against one.", "The hull is built from a list of measured and predicted phases of these elements, in the same method. Most of those were relaxed by a learned potential and then loosely by DFT, which in a few left the potential's cell as it was.", "A label such as Mg1 counts that element's sites, in the structure's order.", "The formation energy is relative to hcp Mg, diamond Si and O₂ molecules.", "A real form can lie above another if it is made at high pressure or temperature. DFT can also misrank two forms, as r²SCAN puts rutile above anatase, and hcp Co above bcc.", "The gap in r²SCAN is typically 20 to 30% too narrow, by our tests."], "caution": "Some of these results are doubtful; see the notes after them.", "structure": {"cell": {"a": 9.39, "b": 8.818, "c": 4.993, "beta": 102.45}, "sites": [["Mg", "4e", 0, 0.0958, 0.25], ["Mg", "4e", 0, 0.7286, 0.25], ["Si", "8f", 0.2017, 0.4095, 0.2853], ["O", "8f", 0.1211, 0.2656, 0.1322], ["O", "8f", 0.1218, 0.0916, 0.6408], ["O", "8f", 0.1469, 0.4419, 0.5785]], "relaxed_in": "r²SCAN", "before_relaxation": {"source": "a calculated one from the Materials Project", "space_group": "C2/c", "cell": {"a": 9.383, "b": 8.809, "c": 4.991, "beta": 102.35}, "sites": [["Mg", "4e", 0, 0.0967, 0.25], ["Mg", "4e", 0, 0.7291, 0.25], ["Si", "8f", 0.2016, 0.4095, 0.2856], ["O", "8f", 0.1212, 0.2654, 0.1321], ["O", "8f", 0.1218, 0.0914, 0.6406], ["O", "8f", 0.1466, 0.4417, 0.5789]]}}, "values": {"formation_energy_eV_per_atom": -3.06, "energy_above_hull_meV_per_atom": 9, "cohesive_energy_eV_per_atom": 6.04, "band_gap_eV": 5.57, "gap_is_direct": false, "least_direct_gap_eV": 5.71, "density_g_per_cm3": 3.3, "volume_Å3_per_atom": 10.09, "magnetic_order": "none", "dimensions_of_bonding": 3, "is_polar": false, "nearest_neighbours_Å": {"Si–O": 1.59, "Mg–O": 2.0}, "neighbours": {"Mg1": "6 O (4 at 2.04 and 2 at 2.15 Å) [MgO₆ octahedron, angles 79 to 98°]", "Mg2": "6 O (2 at 2.00, 2 at 2.09 and 2 at 2.33 Å) [MgO₆ octahedron, uneven bonds, angles 82 to 99°]", "Si": "4 O (1 at 1.59, 1 at 1.62 and 2 at 1.68 Å) [SiO₄ tetrahedron, angles 106 to 118°]", "O1": "1 Si at 1.59 Å and 2 Mg at 2.00 and 2.04 Å", "O2": "1 Si at 1.62 Å and 3 Mg (1 at 2.04, 1 at 2.09 and 1 at 2.15 Å)", "O3": "2 Si at 1.68 Å (124° apart) and 1 Mg at 2.33 Å"}, "shortest_distances_of_other_pairs_Å": {"Mg–Mg": 2.94, "Si–Si": 2.96, "Mg–Si": 3.17}, "lowest_mixture_of_other_formulas": [{"formula": "Mg2SiO4", "space_group": "Pnma", "share_of_atoms": 0.7, "formation_energy_eV_per_atom": -3.079, "structure_is_from": "the Materials Project"}, {"formula": "SiO2", "space_group": "P3_221", "share_of_atoms": 0.3, "formation_energy_eV_per_atom": -3.021, "structure_is_from": "the Materials Project"}], "energy_above_that_mixture_meV_per_atom": 2}, "measured": ["Measured on MgSiO3 (enstatite, Pbca): band gap 8.8 eV (300 K, normal-incidence specular reflectance).", "Measured on MgSiO3 (phase not stated): density 3.192 g/cm³ (298 K, monoclinic crystals).", "Measured on MgSiO3 (orthopyroxene, Pbca): density 3.198 g/cm³.", "Measured on MgSiO3 (phase not stated): density 3.19 g/cm³ (monoclinic).", "Measured on MgSiO3 (enstatite, Pbca): formation enthalpy -1547.8 kJ/mol (298 K).", "Measured on MgSiO3 (enstatite, Pbca): formation enthalpy -1549 kJ/mol (298 K).", "Measured on MgSiO3 (enstatite (orthorhombic), Pbca): formation enthalpy -1545.6 kJ/mol (298.15 K).", "Measured on MgSiO3 (Pbca): volume 10.42 Å³/atom (diffraction).", "Measured on MgSiO3 (Pbca): volume 10.40 Å³/atom (diffraction).", "Measured on MgSiO3 (Pbca): volume 10.43 Å³/atom (diffraction)."], "notes_on_the_results": {"notes": ["Through its 6 O, Mg1 shares edges with 5 Mg, and corners with 6 Si. Through its 6 O, Mg2 shares edges with 3 Mg, and corners with 8 Si. Through its 4 O, Si shares corners with 7 Mg and 2 Si (Si–O–Si 124°).", "The crystal lies 9 meV per atom above another structure of this formula, a measured one (COD 1548551) in space group P2_1/c. That structure has a formation energy of −3.069 eV per atom and 10.4 Å³ per atom, and is listed with 40 atoms in its primitive cell. On its own mesh of k-points, that structure's gap is 5.7 eV in r²SCAN.", "The relaxed crystal is itself among the listed phases, one from the Materials Project, and the Materials Project or the COD lists a sample in its space group.", "No moments survive from a start with parallel spins.", "The band gap is indirect, from the zone-boundary point k = (1, 0, 0) to Γ. The least direct gap lies at Γ. Here k is in the reciprocal axes of the conventional cell."]}, "run_times": {"relaxation_and_ground_state": ["r²SCAN single point (20 atoms, 48 k-points, spin-polarised): 7 s on 4 vCPUs (AMD EPYC).", "r²SCAN single point (20 atoms, 196 k-points): 11 s on 16 vCPUs (Intel Xeon).", "r²SCAN relaxation (20 atoms, 48 k-points, 5 steps): 6 s on 16 vCPUs (AMD EPYC).", "r²SCAN single point with band energies (20 atoms, 48 k-points, bands at 105 k-points): 5 s on 16 vCPUs (AMD EPYC).", "r²SCAN single point with band energies (20 atoms, 48 k-points, bands at 10 k-points): 10 s on 4 vCPUs (AMD EPYC).", "Together these used 7.0 vCPU-minutes."]}}